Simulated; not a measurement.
{"formula": "K2Ce2VS6", "space_group": "C2/m", "property": "electric field gradients and quadrupole couplings", "method": {"name": "r²SCAN+rVV10", "program": "dft", "known_error": "In our tests on 74 crystals, none a known magnet or with a U, 83 quadrupole couplings lay typically 10% from the measured ones, but small ones can be far off, and in four salts with nearly degenerate d orbitals Fe's Mössbauer splittings were mostly 1.6 to 3 times too large."}, "notes": ["The gradients are for atoms at rest. Vzz is the tensor's principal value of largest size. A coupling is the size of eQVzz/h, for the isotope's tabulated quadrupole moment Q (Stone, IAEA, INDC(NDS)-0833, 2021). A site's number counts its element's sites in the structure's order.", "Spin–orbit coupling is left out, which can move the gradients at and beside Ce. In our tests it moved some heavy elements' by next to nothing, and Bi's in Bi₂Se₃ by over half.", "The gradients are those of the magnetic state, whose order, uneven filling of the orbitals or slight distortion can give a site a gradient or an asymmetry that the structure's symmetry forbids. Where it makes a site's atoms differ, the largest is given. An NQR line leaves out the hyperfine field of that order, which would split it.", "The remaining notes are on the crystal's structure and ground state.", "r²SCAN leaves the 4f electron of trivalent Ce at the Fermi level, which can make an insulator a metal. A partly filled 4f shell has several states in r²SCAN, and a calculation can end in one that is up to 0.1 eV per atom above the lowest.", "Beside the open 4f shell of trivalent Ce, Eu or Yb, the gap in r²SCAN+rVV10 usually opens at the 4f levels, and was 4 to 8 times too narrow in our tests on five oxides.", "r²SCAN+rVV10 can choose the wrong magnetic order, or give one to a crystal that really has none."], "caution": "The crystal's structure or ground state is in some doubt; see the notes after the results.", "values": {"sites": {"K": {"Vzz_1e21_V_per_m2": -2.03, "asymmetry": 0.11, "isotope": "39K", "quadrupole_coupling_size_MHz": 2.96, "highest_NQR_line_MHz": 1.48}, "Ce": {"Vzz_1e21_V_per_m2": null}, "V": {"Vzz_1e21_V_per_m2": -1.96, "asymmetry": 0.36, "Vzz_axis": "along c", "isotope": "51V", "quadrupole_coupling_size_MHz": 2.47, "highest_NQR_line_MHz": 0.522}, "S1": {"Vzz_1e21_V_per_m2": 2.7, "asymmetry": 0.27, "isotope": "33S", "quadrupole_coupling_size_MHz": 4.53, "highest_NQR_line_MHz": 2.29}, "S2": {"Vzz_1e21_V_per_m2": 2.97, "asymmetry": 0.28, "isotope": "33S", "quadrupole_coupling_size_MHz": 4.98, "highest_NQR_line_MHz": 2.52}}}, "structure": {"cell": {"a": 6.79, "b": 11.581, "c": 7.767, "beta": 107.14}, "sites": [["K", "4g", 0, 0.1703, 0], ["Ce", "4h", 0, 0.3336, 0.5], ["V", "2c", 0, 0, 0.5], ["S", "4i", 0.2413, 0, 0.3059], ["S", "8j", 0.2229, 0.1563, 0.696]], "relaxed_in": "r²SCAN+rVV10", "starting_structure": "a calculated one from the Alexandria database"}, "ground_state": {"method": "r²SCAN+rVV10", "program": "dft", "energy_above_hull_meV_per_atom": 95, "magnetic_order": "ferromagnetic", "kind_of_order_is_decided_in_this_method": false}, "notes_on_the_results": {"notes": ["In 10²¹ V/m², Vzz comes out as +6.63 (asymmetry 0.09) at Ce. That isn't given as a value, since the f shell may be partly filled, and this calculation can't be relied on for which of its orbitals are filled.", "By Löwdin's projections, V's d orbitals hold 3.64 electrons, and dxy + dx²−y² − (dxz + dyz)/2 − dz² is −0.10, with z along the axis of Vzz. These counts move charge from anions to cations, so they compare only between sites with like neighbours, and to about 0.03 electron. A positive imbalance makes Vzz more positive, but uneven p orbitals, which aren't counted, often outweigh it.", "The remaining notes are on the crystal's structure and ground state.", "The magnetic order is undecided, since the lowest states are too close to rank with confidence."]}, "run_times": {"this_property": ["r²SCAN+rVV10 single point with electric field gradients (11 atoms, 192 k-points, spin-polarised): 61 s on 16 vCPUs (Intel Xeon).", "r²SCAN+rVV10 single point (11 atoms, 192 k-points, spin-polarised): 39 s on 16 vCPUs (AMD EPYC).", "Together these used 27 vCPU-minutes."]}}